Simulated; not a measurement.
{"formula": "MnVCl4", "space_group": "Imma", "property": "refractive index and optical absorption", "method": {"name": "r²SCAN+U by independent particles, moved to HSE06's gap, without excitons, local fields, phonons or spin–orbit coupling", "program": "dft", "known_error": "We have no test on magnets, and in our tests on 54 other crystals with direct gaps over 1.2 eV, it missed the refractive index measured below the gap by 3% on average."}, "notes": ["In a magnet one shift for all transitions is crude, and those within an ion's own shell, which colour many such crystals, are missing. Its magnetic order, with its orbitals, has less symmetry than the given structure, and so adds to any difference between polarisations. Domains, or warmth, would average that part out.", "The onsets share the error of HSE06's gap. In our tests on 44 magnetic insulators of 3d metals, HSE06 missed the measured gap, mostly an edge of absorption, by 0.7 eV on average, and was usually too wide.", "The remaining notes are on the crystal's structure and ground state.", "In our tests on five chlorides and bromides, the gap in r²SCAN with a U was up to 1.5 eV too narrow.", "r²SCAN+U can choose the wrong magnetic order, or give one to a crystal that really has none."], "caution": "The crystal's structure or ground state is in some doubt; see the notes after the results.", "structure": {"cell": {"a": 7.232, "b": 7.42, "c": 10.395}, "sites": [["Mn", "4a", 0, 0, 0], ["V", "4c", 0.25, 0.25, 0.25], ["Cl", "8h", 0, 0.0157, 0.2451], ["Cl", "8i", 0.2416, 0.25, 0.0089]], "relaxed_in": "r²SCAN+U (U = 1.7 eV on Mn and 1 eV on V)", "starting_structure": "a calculated one from the Alexandria database"}, "values": {"refractive_index_at_long_wavelengths": 1.82, "electronic_permittivity": 3.3, "refractive_index_at_589_nm": 1.85, "refractive_index_at_589_nm_by_polarisation": {"along a": 1.85, "along b": 1.84, "along c": 1.85}, "birefringence_at_long_wavelengths": 0.011, "birefringence_at_589_nm": 0.013, "abbe_number": 37, "onset_of_direct_absorption_at_1_per_μm_eV": 4.1, "onset_above_band_gap_eV": 0.22, "onset_of_direct_absorption_at_10_per_μm_eV": 5.53, "direct_absorption_at_589_nm_per_μm": 0, "efficiency_of_an_ideal_solar_cell_0.5_μm_thick_by_direct_absorption_percent": 0.0}, "ground_state": {"method": "r²SCAN+U", "program": "dft", "energy_above_hull_meV_per_atom": 1, "magnetic_order": "antiferromagnetic", "kind_of_order_is_decided_in_this_method": false}, "notes_on_the_results": {"notes": ["Every transition is moved up by 0.80 eV, which makes the least direct gap 3.88 eV, as in HSE06. That is also its band gap.", "The transition across r²SCAN+U's least direct gap is forbidden or nearly so: its Kane energy 2|p|²/m is under 0.01 eV. The first transition at that point whose mean Kane energy is 1 eV or more lies 2.84 eV higher.", "Some polarisation reaches 1 per μm at 4.03 eV, and at 4.20 eV all of them do, a spread of 0.17 eV. By axis, it is first reached at 4.03 eV along a, 4.20 eV along b and 4.07 eV along c.", "Up to 11 eV, the mean ε₂, smoothed by 0.1 eV, has peaks of 0.37 at 4.3 eV, 0.65 at 5.6 eV, 3.8 at 7.5 eV and 4.7 at 8.8 eV.", "The remaining notes are on the crystal's structure and ground state.", "The magnetic order is undecided, since the lowest states are too close to rank with confidence.", "In its magnetic order, a distortion shifts atoms by up to 0.02 Å, which is averaged out in the structure that is given."]}, "run_times": {"this_property": ["HSE06 single point with band energies (24 atoms, 12 k-points, bands at 6 k-points, spin-polarised): 75 s on 16 vCPUs (Intel Xeon).", "r²SCAN+U single point with independent-particle optics (24 atoms, 72 k-points, 36-point k-mesh for the optics, 255 bands, k·p interpolation between the k-points, spin-polarised): 2.2 min on 16 vCPUs (Intel Xeon).", "r²SCAN+U single point with independent-particle optics (24 atoms, 72 k-points, 1 k-point for the optics, 87 empty bands, spin-polarised): 95 s on 16 vCPUs (AMD EPYC).", "Together these used 81 vCPU-minutes."]}}